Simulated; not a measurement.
{"formula": "SrAu4Al", "space_group": "Cmcm", "property": "plasma frequency and Fermi velocity", "method": {"name": "r²SCAN", "program": "The DFT code and BoltzTraP2 26.3.1", "known_error": "In our tests on 28 metals, its plasma frequencies missed the measured ones by 13% in the median and were mostly too high, most of all in the magnets Fe and FeSn, at 1.7 and 2.6 times the measured."}, "notes": ["BoltzTraP2 interpolated the bands from 1026 irreducible k-points. The sums over the Fermi surface are at 300 K, without spin–orbit coupling. The plasma frequency is Drude's, unscreened. All electrons are taken to have one mean free path λ, which isn't calculated. Correlations that make electrons heavier are left out."], "structure": {"cell": {"a": 4.362, "b": 16.646, "c": 6.794}, "sites": [["Sr", "4c", 0, 0.3906, 0.25], ["Au", "4a", 0, 0, 0], ["Au", "4c", 0, 0.5774, 0.25], ["Au", "8f", 0, 0.1769, 0.0458], ["Al", "4c", 0, 0.7314, 0.25]], "relaxed_in": "r²SCAN", "starting_structure": "a calculated one from the Alexandria database"}, "values": {"plasma_frequency_eV": 4.95, "rms_fermi_velocity_1e5_m_per_s": 8.25, "resistivity_times_mean_free_path_1e-16_ohm_m2": 17.3, "lowest_plasma_frequency_eV": 3.95, "highest_plasma_frequency_eV": 5.53, "resistivity_times_mean_free_path_along_best_axis_1e-16_ohm_m2": 14.1, "resistivity_times_mean_free_path_along_worst_axis_1e-16_ohm_m2": 26.8}, "ground_state": {"method": "r²SCAN", "program": "dft", "energy_above_hull_meV_per_atom": 93, "magnetic_order": "none"}, "notes_on_the_results": {"notes": ["The plasma frequency is 5.53 eV along c, 5.24 along a and 3.95 along b, with a root mean square of 4.95. On their own k-mesh, these sums have 0.28 states per eV and atom at the Fermi level.", "The resistivity times λ is 14.1 × 10⁻¹⁶ Ω m² along c, 15.2 along a and 26.8 along b, with a harmonic mean of 17.3."]}, "run_times": {"this_property": ["r²SCAN single point with band energies, 8 runs (12 atoms, 200 k-points): from 13 s (bands at 80 k-points) to 59 s (bands at 513 k-points) on 16 vCPUs, summing to 3.9 min.", "BoltzTraP2, band interpolation and Boltzmann transport, 4 runs (12 atoms, 6 bands): from 8 s (80 irreducible k-points) to 11 s (1,026 irreducible k-points) on 4 vCPUs (AMD EPYC), summing to 37 s.", "Together these used 65 vCPU-minutes."]}}